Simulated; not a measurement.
{"formula": "KVO3", "space_group": "Pbcm", "property": "relaxed structure and ground state", "method": {"name": "PBE0", "program": "dft", "in_general": "The crystal is relaxed with density functional theory in a plane-wave PAW code, using PBE0, a hybrid functional with a quarter of exact exchange, with spin. DFT starts from a learned potential's guess (PET-MAD or PET-OMat) where that lies near the starting structure, and from the starting structure too where the guess goes far. A few collinear magnetic orders are tried wherever a moment survives, and the relaxation keeps the starting symmetry unless such an order lowers it. All this is at 0 K, for perfectly ordered crystals, without zero-point energy, spin–orbit coupling, a Hubbard U or long-range dispersion forces. Here r²SCAN relaxes each crystal first and searches its magnetic orders. PBE0 then relaxes it again on a coarser k-mesh, and its energy is corrected to the usual mesh by the change that r²SCAN shows between the two. In HSE06, where we tested it, that leaves an error of about 2 meV per atom in an insulator, and up to 20 in a metal. Where both functionals give a crystal no moments and a gap of over 0.15 eV, and r²SCAN shows that the coarser mesh displaces its structure, that is corrected in the same way."}, "structure": {"cell": {"a": 5.295, "b": 10.817, "c": 5.677}, "sites": [["K", "4d", 0.0578, 0.1045, 0.25], ["V", "4d", 0.4837, 0.8379, 0.25], ["O", "4c", 0.4107, 0.25, 0], ["O", "4d", 0.1769, 0.8528, 0.25], ["O", "4d", 0.3814, 0.4719, 0.25]], "relaxed_in": "PBE0", "starting_structure": "a measured one from the Crystallography Open Database", "before_relaxation": {"space_group": "Pbcm", "cell": {"a": 5.176, "b": 10.794, "c": 5.68}, "sites": [["K", "4d", 0.0643, 0.1046, 0.25], ["V", "4d", 0.4765, 0.8383, 0.25], ["O", "4c", 0.4112, 0.25, 0], ["O", "4d", 0.1602, 0.8514, 0.25], ["O", "4d", 0.3893, 0.4759, 0.25]]}}, "values": {"volume_Å3_per_atom": 16.26, "density_g_per_cm3": 2.82, "band_gap_eV": 5.56, "least_direct_gap_eV": 5.59, "magnetic_order": "none"}, "measured": ["Measured at an unlisted temperature: a = 5.176 Å, b = 10.794 Å and c = 5.680 Å (Hawthorne and Calvo, Journal of Solid State Chemistry 22, 157, 1977; COD 1527491). The relaxed volume is 2.5% larger. In the measured cell, the relaxed fractional coordinates put every atom within 0.09 Å of its measured place."], "notes_on_the_results": {"notes": ["Relaxed KVO₃: space group Pbcm, 20 atoms in the primitive cell, 16.26 Å³ per atom, 2.82 g/cm³", "Neighbours: K has 10 O at 2.73 to 3.42 Å [2 more O at 4.03 Å]. V has 4 O (1 at 1.62, 1 at 1.63 and 2 at 1.80 Å) [VO₄ tetrahedron, uneven bonds, angles 104 to 111°]. O1 has 2 V at 1.80 Å (144° apart) and 2 K at 2.83 Å. O2 has 1 V at 1.63 Å and 4 K (1 at 2.79, 1 at 2.96 and 2 at 3.13 Å). O3 has 1 V at 1.62 Å and 4 K (1 at 2.73, 1 at 3.30 and 2 at 3.42 Å). The shortest V–V distance is 3.42 Å, K–V 3.50 Å and K–K 3.68 Å.", "Formation energy: −2.437 eV per atom, from bcc K (space group Im-3m), bcc V (space group Im-3m) and O₂ molecules.", "Magnetism: no moments.", "r²SCAN had relaxed the crystal to 15.67 Å³ per atom.", "Band gap (PBE0): 5.56 eV, indirect, from a point near k = (0.5, 0, 0.33) to the zone-boundary point k = (0.5, 0, 0). The least direct gap is 5.59 eV, at the zone-boundary point k = (0.5, 0, 0). On this structure r²SCAN's gap is 3.54 eV, and its least direct gap is 3.56 eV. Here k is in the reciprocal axes of the conventional cell."]}, "run_times": {"this_calculation": ["r²SCAN single point, 4 runs (20 atoms): from 6 s (12 k-points) to 18 s (144 k-points) on 4 vCPUs (AMD EPYC), summing to 57 s.", "r²SCAN relaxation (20 atoms, 36 k-points, 7 steps): 9 s on 16 vCPUs (Intel Xeon).", "PBE0 relaxation (20 atoms, 12 k-points, 7 steps): 33 s on 16 vCPUs (AMD EPYC).", "r²SCAN single point with band energies (20 atoms, 36 k-points, bands at 73 k-points): 10 s on 16 vCPUs (Intel Xeon).", "r²SCAN single point with band energies (20 atoms, 36 k-points, bands at 11 k-points): 9 s on 4 vCPUs (AMD EPYC).", "PBE0 single point with band energies (20 atoms, 18 k-points, bands at 2 k-points): 15 s on 16 vCPUs (AMD EPYC).", "Together these used 22 vCPU-minutes."]}}